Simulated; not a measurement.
{"fragment": "SiH3N(C(CH3)(NCH3))(CH3)", "formula": "SiC4H12N2", "face": "Ni(111)", "about": "Part of a network of reactions for the thermal atomic layer deposition of Ni on itself. The slab was cut from the crystal at rev-vdW-DF2's lattice (a = 3.497 Å), and is 6.1 Å thick, with its lowest 50% of atoms held. It's a magnet in rev-vdW-DF2, with up to 0.7 μB on an atom, and the learned potentials that proposed its structures take no spin. In rev-vdW-DF2's tests of this slab with Cl, CO and an adatom, a finer k-mesh than the energies' moved an energy of adsorption by up to 0.01 eV (0.8%), a wider cell (where the site was the same) by 0.007 eV (0.4%), and more held layers by 0.01 eV (0.6%), where the percentages are of those energies' mean size. r²SCAN+rVV10 makes the clean slab a stronger magnet than rev-vdW-DF2 does (0.81 μB an atom against 0.65), and can stand apart on it: counted from CH₄ and H₂, it puts a C atom 0.48 eV higher, against at most 0.13 on the pure metals without spin.", "method": "Plane-wave PAW DFT. rev-vdW-DF2 made the structures and vibrations, from starts that learned potentials proposed, and r²SCAN+rVV10, optB88-vdW and RPBE are single points on those structures. optB88-vdW is close kin to rev-vdW-DF2, so their agreement shows little, and RPBE has no dispersion, so it binds large fragments too weakly. A star marks what is adsorbed. Each fragment is alone in its cell on a clean face, where a film that grows is crowded and rough. Energies are electronic, with no zero-point energy unless they say so. The slab is Ni64, with its lowest 32 atoms held, in a cell of 0.85 nm² by 27.5 Å, with a dipole correction. Its k-mesh is 2×2 shifted for structures and 3×3 shifted for energies, which are extrapolated from a Gaussian smearing of 0.2 eV. Each energy had a search for lower electronic states. rev-vdW-DF2's also tested for a magnet, and the other methods have spin only where it found one. Free molecules and solids were relaxed in rev-vdW-DF2 too, in cells and meshes of their own, and each method has one cutoff for them and the slab. Atoms count as bonded within 1.22 times the sum of their covalent radii plus 0.1 Å, and hollows of different stacking aren't told apart. Wavenumbers are with the slab held still, so by the reduced mass the stretch of a bond to one of its atoms is too low, by up to about half where that atom is much the lighter.", "search": "The learned potential PET-MAD relaxed 112 starts, which were made by bringing the free molecule down onto the face, so a form that lies behind a barrier isn't among them. It then tried 96 changes to the lowest. Another learned potential relaxed 144 more starts. DFT relaxed 5 of the proposed structures.", "known_errors": ["Against 9 binding energies of H, O and small molecules on Ru, Rh and Ir, derived from measurements, the mean absolute error was 0.33 eV (29% of the mean size) in rev-vdW-DF2, 0.49 (43%) in r²SCAN+rVV10, 0.33 (29%) in optB88-vdW and 0.29 (25%) in RPBE. In rev-vdW-DF2, all of them were too strong. RPBE's error is mostly that of NH₃ and two alkanes, which it binds too weakly or not at all. In rev-vdW-DF2, 7 differences between them of over 0.2 eV (0.61 on average) were 25% off, and 100% had the right sign. So rev-vdW-DF2 missed our pass mark (0.2 eV and 25%, with differences under 50% off and 85% right in sign). Trends between faces are barely tested. No measured case had a halogen, a precursor or a large ligand, or was on Mo or a compound.", "A random 75 early fragments were searched again, about three times as hard and from another seed. In rev-vdW-DF2 that found a state over 0.1 eV lower (3% of a mean formation energy) in 6 of them, by at most 0.8 eV. The larger ones among them had had about 50 to 65 starts on PET-MAD, where later ones have 112."], "first_starts_that_became_something_else_on_PET-MAD": {"SiH2N(C(CH3)(NCH3))(CH3)* + H*": 50, "[CH3][N]1[SiH]2[N]([CH3])[C]12[CH3]* + 2 H*": 27, "[CH3][N]1[Si]2[N]([CH3])[C]12[CH3]* + 3 H*": 16, "SiHN(C(CH3)(NCH3))(CH3)* + 2 H*": 15, "others": 3}, "outcome": "No minimum was found in which it stays whole. In rev-vdW-DF2 the lowest of its starts relaxed to [CH3][N]1[SiH]2[N]([CH3])[C]12[CH3]* + 2 H*.", "run_times": ["a search for a fragment's poses with the learned potential PET-MAD (83 atoms): 1,265 s on 16 vCPUs (Intel Xeon).", "relaxations with a learned potential, and not DFT (83 atoms): 42 s on one shared H100.", "rev-vdW-DF2 relaxation of a slab, 6 runs (64 to 83 atoms): 78 to 1,770 s each on 16 vCPUs (AMD EPYC, Intel Xeon).", "rev-vdW-DF2 single point on a slab, with a search for lower electronic states, 2 runs (64 atoms): 213 to 412 s each on 16 vCPUs (Intel Xeon).", "r²SCAN+rVV10 single point on a slab, with a search for lower electronic states (64 atoms): 792 s on 16 vCPUs (Intel Xeon).", "optB88-vdW single point on a slab, with a search for lower electronic states (64 atoms): 243 s on 16 vCPUs (AMD EPYC).", "RPBE single point on a slab, with a search for lower electronic states (64 atoms): 162 s on 16 vCPUs (AMD EPYC)."]}